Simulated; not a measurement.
{"step": "CCHCH2CCCH2CHC* → CCHCH2CCCHCHC* + H*", "face": "Ir(211)", "about": "Part of a network of reactions for the thermal atomic layer deposition of Ir on itself. The slab was cut from the crystal at rev-vdW-DF2's lattice (a = 3.859 Å), and is 8.5 Å thick, with its lowest 50% of atoms held. It has (111) terraces three atoms wide, between (100) steps. In rev-vdW-DF2's tests of this slab with Cl, CO and an adatom, a finer k-mesh than the energies' moved an energy of adsorption by up to 0.008 eV (0.4%), a wider cell (where the site was the same) by 0.009 eV (0.5%), and more held layers by 0.02 eV (1.2%), where the percentages are of those energies' mean size.", "method": "Plane-wave PAW DFT in our DFT code. rev-vdW-DF2 made the structures and vibrations, from starts that learned potentials proposed, and r²SCAN+rVV10, optB88-vdW and RPBE are single points on those structures. optB88-vdW is close kin to rev-vdW-DF2, so their agreement shows little, and RPBE has no dispersion, so it binds large fragments too weakly. A star marks what is adsorbed. Each fragment is alone in its cell on a clean face, where a film that grows is crowded and rough. Energies are electronic, with no zero-point energy unless they say so. The slab is Ir72, with its lowest 36 atoms held, in a cell of 1.09 nm² by 25 Å, with a dipole correction. Its k-mesh is 2×2 shifted for structures and 3×3 shifted for energies, which are extrapolated from a Gaussian smearing of 0.2 eV. Each energy had a search for lower electronic states. rev-vdW-DF2's also tested for a magnet, and the other methods have spin only where it found one. Wavenumbers are with the slab held still, so by the reduced mass the stretch of a bond to one of its atoms is too low, by up to about half where that atom is much the lighter. Reactants and products are each at their lowest found, and apart, from runs that aren't among those timed here. Atoms count as bonded within 1.22 times the sum of their covalent radii plus 0.1 Å, and hollows of different stacking aren't told apart.", "search": "The learned potential PET-MAD began 18 scans and 40 guesses with the bonds half made, and refined the lowest, which it also tried at 24 other places. Another learned potential climbed from 32 copies of the lowest tops. DFT tried 2 of the lowest paths, and a lower one may exist. Moves between sites and conformers are taken to be faster than the step. One calculator jumped between all these structures, which is the likely cause of any warning on its trajectory's energy.", "known_errors": ["Against 15 barriers of small molecules on Ru, Rh, Ir and NiAl, derived from measurements (three are those of functionals that match molecular beams, one of them RPBE), the mean absolute error was 0.41 eV (46% of the mean size) in rev-vdW-DF2, 0.50 (55%) in r²SCAN+rVV10, 0.35 (39%) in optB88-vdW and 0.16 (18%) in RPBE. On average rev-vdW-DF2 put the 7 from the gas 0.56 eV (77%) too low, the 5 splittings on the surface 0.29 eV (31%) too low and the 3 recombinations 0.28 eV (22%) too high. In rev-vdW-DF2, 29 differences between them of over 0.2 eV (0.87 on average) were 58% off, and 86% had the right sign. So rev-vdW-DF2 missed our pass mark (0.2 eV and 25%, with differences under 50% off and 85% right in sign). RPBE met it. Trends between faces are barely tested. No measured case had a halogen, a precursor or a large ligand, or was on Mo or a silicide.", "A random 162 steps were searched again on PET-MAD alone, about three times as hard and from another seed. In rev-vdW-DF2 its top was over 0.1 eV lower (about 14% of a typical barrier) in 24, and that much higher in 11. Only 10 of the lower ones were converged saddles that lead to the products, and those were at most 0.5 eV lower.", "As a test of the program alone, VASP made r²SCAN+rVV10 single points on the same structures for 1099 steps of smaller fragments without spin. Its barriers differed from our DFT code's by a mean 0.004 eV (0.6% of their mean size), and by at most 0.03."], "outcome": "The top is a saddle that was converged on DFT's forces, with a negative curvature along its mode. DFT relaxations from its two sides gave the structures before and after it. Those could stop at 0.05 eV/Å, so either may be a shelf and no true minimum.", "top_above_the_reactants_eV": {"rev-vdW-DF2": 0.6, "r²SCAN+rVV10": 0.67, "optB88-vdW": 0.55, "RPBE": 0.47, "range": "0.20 eV, 35% of their mean size (0.12 eV without RPBE)"}, "reaction_energy_eV": {"rev-vdW-DF2": -0.73, "r²SCAN+rVV10": -0.85, "optB88-vdW": -0.62, "RPBE": -0.76, "range": "0.23 eV, 31% of their mean size (0.23 eV without RPBE)", "signs": "agree"}, "rates": {"about": "By transition-state theory, at kT/h over the highest in free energy of the top and the two sides, with no tunnelling, diffusion or count of equivalent paths. Where two fragments meet, a constant is per site, and is to be multiplied by both coverages. The adsorbate's atoms vibrate harmonically on a rigid slab, with imaginary modes and those under 50 cm⁻¹ raised to that, which understates the entropy of what is loosely bound.", "°C": [200, 300, 400], "forward": {"rev-vdW-DF2_zero_point_change_to_the_top_eV": -0.17, "rev-vdW-DF2_prefactor_over_the_top_at_300_°C_per_s": "1.4e+13", "log10_rate_constant_per_s": {"rev-vdW-DF2": [8.5, 9.4, 10.0], "r²SCAN+rVV10": [7.8, 8.8, 9.5], "optB88-vdW": [9.0, 9.8, 10.4], "RPBE": [9.9, 10.5, 11.0], "range": [2.1, 1.7, 1.5], "range_without_RPBE": [1.2, 1.0, 0.9]}}, "backward": {"rev-vdW-DF2_zero_point_change_to_the_top_eV": -0.05, "rev-vdW-DF2_prefactor_over_the_top_at_300_°C_per_s": "1.5e+13", "log10_rate_constant_per_s": {"rev-vdW-DF2": [-0.5, 1.9, 3.6], "r²SCAN+rVV10": [-2.5, 0.3, 2.2], "optB88-vdW": [1.1, 3.3, 4.8], "RPBE": [0.5, 2.8, 4.4], "range": [3.6, 3.0, 2.6], "range_without_RPBE": [3.6, 3.0, 2.6]}}}, "in_rev-vdW-DF2": {"apart": {"CCHCH2CCCH2CHC*": "C to 3 Ir; C to 1 Ir (×2); C to 2 Ir (×3)", "CCHCH2CCCHCHC*": "C to 3 Ir (×2); C to 1 Ir (×3); C to 2 Ir (×2)", "H*": "H to 2 Ir"}, "along_the_path": {"before": {"eV_against_the_top_on_the_structures_mesh": -0.47, "parting_C4–H6_Å": 1.11, "bonded": "C to 2 Ir (×3); C to 1 Ir; C to 3 Ir"}, "top": {"eV_against_the_top_on_the_structures_mesh": 0.0, "parting_C4–H6_Å": 1.4, "bonded": "C to 2 Ir (×3); H to 1 Ir; C to 1 Ir; C to 3 Ir"}, "after": {"eV_against_the_top_on_the_structures_mesh": -0.56, "parting_C4–H6_Å": 2.54, "bonded": "C to 2 Ir (×3); H to 1 Ir; C to 1 Ir; C to 3 Ir"}}, "at_the_top": {"bonds_to_the_slab_Å": {"C1–Ir(s)": [1.91, 2.02], "H6–Ir(s)": [1.85], "C7–Ir(s)": [2.11, 2.13], "C8–Ir(s)": [2.11, 2.12], "C12–Ir(s)": [2.31], "C14–Ir(s)": [2.0, 2.01, 2.16]}, "own_bonds_Å": {"C1–C2": 1.39, "C2–C4": 1.42, "C4–H6": 1.4, "C4–C7": 1.51, "C7–C8": 1.47, "C8–C9": 1.52, "C9–C12": 1.52, "C12–C14": 1.4}, "bader_charge_e": -0.85, "bader_charges_e": {"C1": -0.34, "C2": 0.01, "C4": -0.02, "C7": -0.19, "C8": -0.2, "C9": 0.05, "C12": -0.05, "C14": -0.39}, "work_function_eV": {"clean": 5.53, "with_it": 4.71}, "d_band_centre_of_the_bonded_atoms_when_clean_eV": -2.1, "largest_move_of_a_slab_atom_Å": 0.14, "wavenumbers_cm-1": "1007i 185 196 250 285 290 309 349 367 403 435 485 489 514 545 615 669 685 741 812 833 870 922 937 971 1034 1053 1134 1161 1179 1189 1233 1242 1311 1370 1389 1402 2882 2933 3003 3022 3066", "structure_Å": "C1 0.00 0.00 1.34; C2 0.88 0.72 2.14; H3 0.53 1.40 2.93; C4 2.22 0.71 1.68; H5 3.04 1.00 2.35; H6 2.27 1.86 0.89; C7 2.47 -0.39 0.67; C8 3.57 -1.36 0.69; C9 4.62 -1.41 1.78; H10 4.95 -2.45 1.91; H11 4.17 -1.10 2.75; C12 5.86 -0.56 1.54; H13 6.68 -0.74 2.24; C14 5.81 0.66 0.85; Ir(s) -1.42 0.25 0.08; Ir(s) 0.73 -1.43 0.10; Ir(s) 2.50 2.89 -0.64; Ir(s) 2.19 0.31 -1.33; Ir(s) 4.25 -1.43 -1.32; Ir(s) 2.78 -3.19 -0.01; Ir(s) 6.72 -0.64 -0.61; Ir(s) 4.63 1.25 -0.66; Ir(s) 7.06 2.00 0.03"}}, "run_times": ["a search for a fragment's poses with the learned potential PET-MAD (86 atoms): 1,109 s on 16 vCPUs (Intel Xeon).", "a search for a step's saddles with the learned potential PET-MAD (86 atoms): 1,010 s on 16 vCPUs (AMD EPYC).", "rev-vdW-DF2 search for a saddle and its ends in our DFT code, with the learned potential PET-MAD choosing the steps (86 atoms): 1,819 s on 16 vCPUs (Intel Xeon).", "rev-vdW-DF2 relaxation of a slab in our DFT code (72 atoms): 37 s on 16 vCPUs (AMD EPYC).", "rev-vdW-DF2 single point on a slab in our DFT code, with a search for lower electronic states, 3 runs (72 to 86 atoms): 23 to 411 s each on 16 vCPUs (AMD EPYC).", "r²SCAN+rVV10 single point on a slab in our DFT code, with a search for lower electronic states, 2 runs (72 to 86 atoms): 120 to 288 s each on 16 vCPUs (AMD EPYC).", "optB88-vdW single point on a slab in our DFT code, with a search for lower electronic states, 2 runs (72 to 86 atoms): 48 to 167 s each on 16 vCPUs (AMD EPYC, Intel Xeon).", "RPBE single point on a slab in our DFT code, with a search for lower electronic states, 2 runs (72 to 86 atoms): 37 to 153 s each on 16 vCPUs (AMD EPYC, Intel Xeon).", "searches for saddles and their ends with a learned potential, and not DFT (86 atoms): 21 s on one shared H100.", "rev-vdW-DF2 force constants of an adsorbate by finite differences in our DFT code, 3 runs (86 atoms): 397 to 548 s each on 16 vCPUs (AMD EPYC)."]}